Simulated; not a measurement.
{"formula": "Ra2RuF8", "space_group": "C2/m", "property": "electric field gradients and quadrupole couplings", "method": {"name": "r²SCAN", "program": "dft", "known_error": "In our tests on 74 crystals, none a known magnet or with a U, 83 quadrupole couplings lay typically 10% from the measured ones, but small ones can be far off, and in four salts with nearly degenerate d orbitals Fe's Mössbauer splittings were mostly 1.6 to 3 times too large."}, "notes": ["The gradients are for atoms at rest. Vzz is the tensor's principal value of largest size. A coupling is the size of eQVzz/h, for the isotope's tabulated quadrupole moment Q (Stone, IAEA, INDC(NDS)-0833, 2021). A site's number counts its element's sites in the structure's order.", "We haven't compared a gradient at Ra with measurement, so the known error doesn't cover it.", "The gradients are those of the magnetic state, whose order, uneven filling of the orbitals or slight distortion can give a site a gradient or an asymmetry that the structure's symmetry forbids. Where it makes a site's atoms differ, the largest is given. An NQR line leaves out the hyperfine field of that order, which would split it.", "The values leave out spin–orbit coupling.", "The remaining notes are on the crystal's structure and ground state.", "Nearly all the compounds of Ra from which the hull is built are copies of like elements' compounds, so a missing competing phase is likelier than usual.", "The magnetic orders were compared without spin–orbit coupling, which is strong on Ru, and can change which is lowest.", "r²SCAN can choose the wrong magnetic order, or give one to a crystal that really has none."], "caution": "The crystal's structure or ground state is in some doubt; see the notes after the results.", "values": {"sites": {"Ra": {"Vzz_1e21_V_per_m2": 28.9, "asymmetry": 0.29}, "Ru": {"Vzz_1e21_V_per_m2": 16.8, "asymmetry": 0.03, "Vzz_axis": "towards a neighbouring F", "isotope": "101Ru", "quadrupole_coupling_size_MHz": 187, "highest_NQR_line_MHz": 55.9}, "F1": {"Vzz_1e21_V_per_m2": 12.4, "asymmetry": 0.05}, "F2": {"Vzz_1e21_V_per_m2": 0.38, "asymmetry": 0.48}, "F3": {"Vzz_1e21_V_per_m2": 14.1, "asymmetry": 0.18}}}, "structure": {"cell": {"a": 10.957, "b": 8.15, "c": 5.064, "beta": 109.93}, "sites": [["Ra", "4i", 0.3338, 0, 0.6398], ["Ru", "2a", 0, 0, 0], ["F", "4i", 0.1039, 0, 0.7739], ["F", "4i", 0.4103, 0, 0.1948], ["F", "8j", 0.1154, 0.1665, 0.2384]], "relaxed_in": "r²SCAN", "starting_structure": "a guess, made by putting other elements into another crystal's structure, with its cell estimated from like compounds, by learned potentials and a fit to DFT's volumes"}, "ground_state": {"method": "r²SCAN", "program": "dft", "energy_above_hull_meV_per_atom": 47, "magnetic_order": "antiferromagnetic", "kind_of_order_is_decided_in_this_method": false}, "notes_on_the_results": {"notes": ["By Löwdin's projections, Ru's d orbitals hold 5.85 electrons, and dxy + dx²−y² − (dxz + dyz)/2 − dz² is +0.69, with z along the axis of Vzz. These counts move charge from anions to cations, so they compare only between sites with like neighbours, and to about 0.03 electron. A positive imbalance makes Vzz more positive, but uneven p orbitals, which aren't counted, often outweigh it.", "The remaining notes are on the crystal's structure and ground state.", "The magnetic order is undecided, since the lowest states are too close to rank with confidence.", "The gap depends on the order: in r²SCAN and on the same k-points, another state, with a net moment of 2.0 μB per formula unit, has a gap that is 0.06 eV narrower.", "Without a U, the gap in r²SCAN of a compound with moments on an open d shell can be several times too narrow."]}, "run_times": {"this_property": ["r²SCAN single point with electric field gradients (22 atoms, 112 k-points, spin-polarised): 64 s on 16 vCPUs (Intel Xeon).", "r²SCAN single point (22 atoms, 112 k-points, spin-polarised): 87 s on 16 vCPUs (Intel Xeon).", "Together these used 40 vCPU-minutes."]}}